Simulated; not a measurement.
{"formula": "NaTl2F3", "space_group": "Immm", "property": "band gap", "method": {"name": "HSE06, without phonons or spin–orbit coupling, but for the values that name the coupling", "program": "dft", "known_error": "In our tests on ten halides of Tl or Pb, HSE06 without spin–orbit coupling missed the measured gap by 0.3 eV on average, either way."}, "notes": ["The change that spin–orbit coupling makes to the gap is from HSE06 made self-consistent with it.", "In our tests on five halides of Tl or Pb, HSE06's gap with the coupling was 0.4 to 1.0 eV narrower than the measured one.", "Coordinates of k are in the reciprocal axes of the conventional cell."], "structure": {"cell": {"a": 3.451, "b": 5.008, "c": 12.252}, "sites": [["Na", "2a", 0, 0, 0], ["Tl", "4i", 0, 0, 0.3356], ["F", "2d", 0.5, 0, 0.5], ["F", "4j", 0.5, 0, 0.119]], "relaxed_in": "r²SCAN+rVV10", "starting_structure": "a calculated one from the Alexandria database"}, "values": {"band_gap_eV": 2.53, "gap_type": "direct", "valence_top_at": "zone-boundary point k = (0.5, 0.5, 0)", "conduction_bottom_at": "zone-boundary point k = (0.5, 0.5, 0)", "least_direct_gap_eV": 2.53, "band_gap_with_spin_orbit_eV": 2.35, "least_direct_gap_with_spin_orbit_eV": 2.35}, "ground_state": {"method": "r²SCAN+rVV10", "program": "dft", "energy_above_hull_meV_per_atom": 62, "band_gap_eV": 2.07, "band_gap_with_spin_orbit_eV": 1.88, "magnetic_order": "none"}, "notes_on_the_results": {"notes": ["The valence bands are as high at the zone-boundary point k = (0.5, 0.5, 0.5), to within 0.01 eV."]}, "run_times": {"this_property": ["HSE06 single point with band energies, 2 runs (6 atoms): 8 s (48 k-points, bands at 1 k-point) and 14 s (135 k-points, bands at 3 k-points) on 16 vCPUs (Intel Xeon).", "HSE06+SOC single point with band energies (6 atoms, 48 k-points, bands at 1 k-point): 17 s on 16 vCPUs (Intel Xeon).", "Together these used 10 vCPU-minutes."]}}